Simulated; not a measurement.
{"formula": "La2Pd6AsP", "space_group": "Pmmn", "property": "orbital make-up of the electronic states", "method": {"name": "r²SCAN, with Löwdin's projections of the states", "program": "our DFT code", "known_error": "In our tests on 61 crystals, our DFT code and VASP agreed within 0.05 eV on a centre and 1 point on a share nine times in ten, but another choice of orbitals often changes a share by 10 to 60% of itself, and typically moves a centre by 0.1 eV, or by 0.3 for an early metal's d and 0.7 for a metal's p."}, "notes": ["Our DFT code projects the states on free atoms' orbitals, made orthogonal by Löwdin's method, and our own script averages over energy, so counts and shares are approximate.", "A shell's centre is the mean energy of the middle 80% of its filled states, over all its element's atoms, and its marks are the means around their 10% and 90% points. Its count includes its share of the bonds, so a formally empty shell has one too.", "Energies are from the Fermi level, and states are counted down to −12 eV, or −17 for La 5d, As 4s, As 4p and P 3p. A shell may have gaps between its marks, so its centre is a mean and needn't be a level. Weight in a distant band can pull a mark far out, and the centre too.", "Densities of states are of both spins, and are converged to about 5%, except beside narrow peaks and in dips. Those at the Fermi level are averaged over about 0.1 eV, so beside a steep edge they take in its tail.", "The rest of the states lies in shells that aren't named, such as most elements' outer s, or in no orbital, as between the atoms. Most metals' empty p shells aren't projected on, so their neighbours' counts and shares take in part of that weight.", "The d shell of La is wide enough to take in part of the neighbours' states, so its weight in the filled states and at the Fermi level can be too high.", "The f shell of La is empty in the free atom, so its count is mixed in from other states, and its weight in the filled states and at the Fermi level depends much on the projection."], "structure": {"origin_choice": 2, "cell": {"a": 5.51, "b": 8.813, "c": 8.122}, "sites": [["La", "4e", 0.25, 0.5063, 0.2335], ["Pd", "4e", 0.25, 0.5004, 0.6214], ["Pd", "4f", 0.001, 0.25, 0.498], ["Pd", "4f", 0.5035, 0.25, 0.0228], ["As", "2a", 0.25, 0.25, 0.7721], ["P", "2b", 0.25, 0.75, 0.7425]], "relaxed_in": "r²SCAN", "starting_structure": "a calculated one from the Alexandria database"}, "values": {"filled_shells": {"La 5d": {"electrons_per_atom": 1.8, "centre_eV": -3.08, "lower_mark_eV": -6.0, "upper_mark_eV": -0.5}, "La 4f": {"electrons_per_atom": 0.2, "centre_eV": -2.72, "lower_mark_eV": -4.7, "upper_mark_eV": -0.6}, "Pd 4d": {"electrons_per_atom": 9.2, "centre_eV": -3.53, "lower_mark_eV": -5.3, "upper_mark_eV": -2.0}, "As 4s": {"electrons_per_atom": 1.5, "centre_eV": -12.18, "lower_mark_eV": -12.6, "upper_mark_eV": -7.7}, "As 4p": {"electrons_per_atom": 3.7, "centre_eV": -4.07, "lower_mark_eV": -6.4, "upper_mark_eV": -1.0}, "P 3p": {"electrons_per_atom": 3.7, "centre_eV": -4.69, "lower_mark_eV": -6.8, "upper_mark_eV": -1.1}}, "states_at_the_fermi_level_per_eV_per_atom": 0.37, "mean_states_per_eV_per_atom_in_ranges_from_the_fermi_level": {"−1.5 to 0 eV": 0.39, "−0.3 to 0 eV": 0.32, "0 to 0.3 eV": 0.46, "0 to 1.5 eV": 0.61}, "shares_at_the_fermi_level_percent": {"La 5d": 31, "Pd 4d": 27, "As 4p": 7, "P 3p": 6, "La 4f": 3, "As 4s": 2, "the rest": 24}, "states_at_the_fermi_level_per_eV_per_atom_of_its_element": {"La 5d": 0.57, "La 4f": 0.049, "Pd 4d": 0.16, "As 4s": 0.072, "As 4p": 0.27, "P 3p": 0.21}}, "ground_state": {"method": "r²SCAN", "program": "our DFT code", "energy_above_hull_meV_per_atom": 77, "magnetic_order": "none"}, "notes_on_the_results": {"notes": ["Within 1.5 eV of the Fermi level the density of states, per eV and atom and averaged over about 0.1 eV, is highest (0.97) at the upper end of that range. Within 1.5 eV of the Fermi level it is lowest (0.29) at −0.25 eV."]}, "run_times": {"this_property": ["Our DFT code, r²SCAN single point with density of states (20 atoms, 140 k-points, 768-point k-mesh for the density of states): 1.8 min on 16 vCPUs (Intel Xeon)."]}}